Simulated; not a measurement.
{"formula": "HfCrSi", "space_group": "P-62m", "property": "relaxed structure and formation energy", "method": {"name": "r²SCAN", "program": "dft", "known_error": "On magnetic metals in our tests, it missed measured formation enthalpies by 0.08 eV per atom and volumes by 2% on average. Its competing phases and elements may have used any of our builds. Put on one zero, their energies agreed within 0.13 meV per atom in nine of ten, but about one magnetic run in fifty ended in another state."}, "notes": ["A learned potential took the relaxation's first steps, and DFT finished it. No distortion of lower symmetry was looked for, except any that an order of spins or orbitals brings, so the crystal may be unstable against one.", "In our tests the cohesive energies of 22 transition metals missed by 0.4 eV per atom on average, and a compound carries its elements' errors in proportion.", "The states at the Fermi level are averaged over about 0.1 eV.", "A label such as Si1 counts that element's sites, in the structure's order.", "The formation energy is relative to hcp Hf, antiferromagnetic bcc Cr and diamond Si.", "r²SCAN puts the magnetic metals Cr, Fe and Co too low in energy beside many of their compounds, so one that has been made can seem unstable, most of all where that element is among its competing phases. In our tests, the formation energies of CoSb, Co₂P, Zr₂Co, HfCo₂, FeGe, FeSi and Cr₃Si lay about 0.1 to 0.2 eV per atom above measured ones, but those of Pt's alloys with Cr or Fe (CrPt₃, FePt, FePt₃ and Fe₃Pt) lay about as far below.", "r²SCAN can give a metal moments that are too large, or that the real one lacks, and can choose the wrong order."], "caution": "Some of these results are doubtful; see the notes after them.", "structure": {"cell": {"a": 6.691, "c": 3.614}, "sites": [["Hf", "3f", 0.4099, 0, 0], ["Cr", "3g", 0.7564, 0, 0.5], ["Si", "1a", 0, 0, 0], ["Si", "2d", "1/3", "2/3", 0.5]], "relaxed_in": "r²SCAN", "before_relaxation": {"source": "a calculated one from the Open Quantum Materials Database", "space_group": "P-62m", "cell": {"a": 6.69, "c": 3.598}, "sites": [["Hf", "3f", 0.4091, 0, 0], ["Cr", "3g", 0.7557, 0, 0.5], ["Si", "1a", 0, 0, 0], ["Si", "2d", "1/3", "2/3", 0.5]]}}, "values": {"formation_energy_eV_per_atom": -0.587, "energy_above_hull_meV_per_atom": 22, "cohesive_energy_eV_per_atom": 5.43, "band_gap_eV": 0.0, "states_at_fermi_level_per_eV_per_atom": 0.33, "unenhanced_sommerfeld_coefficient_mJ_per_K2_per_mol_of_atoms": 0.79, "density_g_per_cm3": 9.19, "volume_Å3_per_atom": 15.57, "magnetic_order": "ferromagnetic", "kind_of_order_is_decided_in_this_method": true, "net_moment_μB_per_formula_unit": 1.83, "formation_energy_with_spin_orbit_eV_per_atom": -0.588, "band_gap_with_spin_orbit_eV": 0.0, "states_at_fermi_level_with_spin_orbit_per_eV_per_atom": 0.34, "dimensions_of_bonding": 3, "is_polar": false, "nearest_neighbours_Å": {"Cr–Si": 2.43, "Hf–Si": 2.71}, "neighbours": {"Hf": "5 Si (4 at 2.71 and 1 at 2.74 Å), 6 Cr (2 at 2.94 and 4 at 3.00 Å) and 4 Hf at 3.50 Å", "Cr": "4 Si (2 at 2.43 and 2 at 2.58 Å), 2 Cr at 2.82 Å and 6 Hf (2 at 2.94 and 4 at 3.00 Å)", "Si1": "6 Cr at 2.43 Å and 3 Hf at 2.74 Å", "Si2": "3 Cr at 2.58 Å and 6 Hf at 2.71 Å"}, "shortest_distances_of_other_pairs_Å": {"Si–Si": 3.61}, "lowest_mixture_of_other_formulas": [{"formula": "HfSi", "space_group": "Pnma", "share_of_atoms": 0.667, "formation_energy_eV_per_atom": -0.857, "structure_is_from": "the Materials Project"}, {"formula": "Cr", "share_of_atoms": 0.333}], "energy_above_that_mixture_meV_per_atom": -16}, "notes_on_the_results": {"notes": ["The values with spin–orbit coupling rest on a further run, with no atom moved and the spins started along c. All the others leave it out. The coupling's change in the states at the Fermi level is only rough, above all near a band's edge, since its tetrahedra aren't corrected for the bands' curvature.", "The hull is built from a list of measured and predicted phases of these elements, in the same method. Most of those were relaxed by a learned potential and then loosely by DFT, which in a few left the potential's cell as it was. Where a further search of such a phase's structure and magnetic order ended lower and lowers the hull, that result counts.", "The crystal lies 22 meV per atom above another structure of this formula, one built by analogy with a form of HfVSi, in space group P4/nmm. That structure has a formation energy of −0.609 eV per atom and 16.0 Å³ per atom, and is listed with 6 atoms in its primitive cell.", "Another structure of this formula, one from the Materials Project in space group Pnma, lies 11 meV per atom below the crystal."]}, "run_times": {"relaxation_and_ground_state": ["The learned potential PET-OMat, first guess at the structure, which DFT may not use (9 atoms): 8 s on 4 vCPUs (Intel Xeon).", "r²SCAN single point, 6 runs (9 atoms): from 19 s (396 k-points, light settings) to 88 s (396 k-points, spin-polarised, light settings) on 4 vCPUs (Intel Xeon), summing to 4.8 min.", "r²SCAN single point, 9 runs (spin-polarised): from 28 s (18 atoms, 6×6×6 k-mesh, light settings) to 1.9 min (18 atoms, 216 k-points, light settings) on 16 vCPUs (Intel Xeon), summing to 9.9 min.", "r²SCAN relaxation, 4 runs (spin-polarised): from 30 s (9 atoms, 396 k-points, 6 steps) to 3.1 min (18 atoms, 150 k-points, 10 steps) on 16 vCPUs (Intel Xeon), summing to 7.2 min.", "r²SCAN single point with band energies (9 atoms, 896 k-points, bands at 148 k-points, spin-polarised): 59 s on 16 vCPUs (Intel Xeon).", "r²SCAN single point with density of states (9 atoms, 200 k-points, 1,600-point k-mesh for the density of states, spin-polarised): 28 s on 16 vCPUs (Intel Xeon).", "r²SCAN+SOC single point with density of states (9 atoms, 200 k-points, 1,600-point k-mesh for the density of states): 68 s on 16 vCPUs (Intel Xeon).", "Together these used 5.6 vCPU-hours."]}}